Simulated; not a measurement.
{"formula": "Cu3OF5", "space_group": "P-1", "property": "altermagnetism and spin splitting", "method": {"name": "r²SCAN", "program": "dft", "known_error": "Its classing of a given order agreed with a second analysis for all 137 antiferromagnets in our tests, so it is as sure as the calculated order and structure."}, "notes": ["In the calculated order, spins are parallel out to 3.00 Å, and opposed in all of the Cu3–Cu3 pairs at 3.04 Å and in none of the Cu2–Cu3 pairs at 3.17 Å. An element's sites are numbered as they come in the structure. The real crystal's pattern can be another.", "The remaining notes are on the crystal's structure and ground state.", "r²SCAN can choose the wrong magnetic order, or give one to a crystal that really has none."], "caution": "The crystal's structure or ground state is in some doubt; see the notes after the results.", "structure": {"cell": {"a": 5.39, "b": 5.539, "c": 7.609, "alpha": 73.01, "beta": 71.76, "gamma": 70.72}, "sites": [["Cu", "1a", 0, 0, 0], ["Cu", "1b", 0, 0, 0.5], ["Cu", "2i", 0.3074, 0.3766, 0.1681], ["Cu", "2i", 0.3215, 0.3228, 0.6796], ["O", "2i", 0.0152, 0.6698, 0.1513], ["F", "2i", 0.0905, 0.1284, 0.2284], ["F", "2i", 0.2106, 0.2316, 0.4927], ["F", "2i", 0.318, 0.7152, 0.4854], ["F", "2i", 0.379, 0.915, 0.8462], ["F", "2i", 0.4509, 0.4209, 0.8519]], "relaxed_in": "r²SCAN", "starting_structure": "a calculated one from the Materials Project"}, "values": {"is_altermagnet": false, "largest_spin_moment_within_a_sphere_μB": 1.04}, "ground_state": {"method": "r²SCAN", "program": "dft", "energy_above_hull_meV_per_atom": 70, "magnetic_order": "antiferromagnetic"}, "notes_on_the_results": {"notes": ["It isn't an altermagnet, since a translation takes one spin's atoms to the other's, which makes the two spins' bands the same at every k-point. None of the orders that were searched is one.", "The remaining notes are on the crystal's structure and ground state.", "Without a U, the gap in r²SCAN of a compound with moments on an open d shell can be several times too narrow."]}}